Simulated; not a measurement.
{"formula": "Ca4Fe3CrO10", "space_group": "P2_1/c", "property": "magnetic ground state among collinear orders", "method": {"name": "r²SCAN+U (U = 2.5 eV on Fe and 1 eV on Cr)", "program": "dft", "known_error": "On oxides and halides with a U in our tests, it told rightly whether a magnet has a net moment or is an antiferromagnet in 158 of 184, missed measured ordered moments by 0.3 μB on average, and gave an order to 10 of 11 that really have none. Its competing phases and elements may have used any of our builds. Put on one zero, their energies agreed within 0.13 meV per atom in nine of ten, but about one magnetic run in fifty ended in another state."}, "notes": ["The moments are spins alone, and a site's is that within a sphere whose radius is about 0.4 of its atom's shortest bond.", "A label such as Fe1 counts that element's sites, in the structure's order.", "In our tests on oxides, the gap in r²SCAN with a U missed measured ones by 0.5 eV on average, and was about as often too wide as too narrow."], "caution": "Some of these results are doubtful; see the notes after them.", "structure": {"cell": {"a": 5.587, "b": 5.425, "c": 15.642, "beta": 110.85}, "sites": [["Ca", "4e", 0.0845, 0.0262, 0.6076], ["Ca", "4e", 0.3711, 0.0256, 0.8927], ["Fe", "2a", 0, 0, 0], ["Fe", "4e", 0.3164, 0.5547, 0.7516], ["Cr", "2d", 0.5, 0, 0.5], ["O", "4e", 0.0641, 0.0298, 0.1423], ["O", "4e", 0.2497, 0.7299, 0.0179], ["O", "4e", 0.2874, 0.2319, 0.0178], ["O", "4e", 0.2917, 0.0253, 0.3637], ["O", "4e", 0.3762, 0.5977, 0.2499]], "relaxed_in": "r²SCAN+U (U = 2.5 eV on Fe and 1 eV on Cr)", "starting_structure": "a calculated one from the Materials Project"}, "values": {"magnetic_order": "antiferromagnetic", "kind_of_order_is_decided_in_this_method": true, "net_moment_μB_per_formula_unit": 0.0, "site_moments_μB": {"Fe1": [3.92, -3.92], "Fe2": [3.68, -3.68], "Cr": [2.27, -2.27], "O1": [0.12, -0.12], "O2": [0.09, -0.09], "O3": [0.09, -0.09], "O4": [0.17, -0.17]}, "list_of_orders": [{"order": "the ground state's order (spins opposed in all of the Fe2–Fe2 pairs at 3.41 Å, all of the Cr–Fe2 pairs at 3.67 Å, all of the Fe1–Fe2 pairs at 3.71 Å, all of the Cr–Fe1 pairs at 3.90 Å and all of the Fe2–Fe2 pairs at 4.46 Å)", "energy_meV_per_magnetic_atom": -115}, {"order": "spins opposed in all of the Fe2–Fe2 pairs at 3.41 Å, half of the Cr–Fe2 pairs at 3.67 Å, all of the Fe1–Fe2 pairs at 3.71 Å, half of the Cr–Fe1 pairs at 3.90 Å and none of the Fe2–Fe2 pairs at 4.46 Å", "energy_meV_per_magnetic_atom": -107}, {"order": "spins opposed in all of the Fe2–Fe2 pairs at 3.41 Å, half of the Cr–Fe2 pairs at 3.67 Å, all of the Fe1–Fe2 pairs at 3.71 Å, half of the Cr–Fe1 pairs at 3.90 Å and all of the Fe2–Fe2 pairs at 4.46 Å", "energy_meV_per_magnetic_atom": -103}, {"order": "Cr opposed to Fe (spins opposed in none of the Fe2–Fe2 pairs at 3.41 Å, all of the Cr–Fe2 pairs at 3.67 Å, none of the Fe1–Fe2 pairs at 3.71 Å, all of the Cr–Fe1 pairs at 3.90 Å and none of the Fe2–Fe2 pairs at 4.46 Å)", "energy_meV_per_magnetic_atom": -28}, {"order": "parallel spins", "energy_meV_per_magnetic_atom": 0}]}, "ground_state": {"method": "r²SCAN+U", "program": "dft", "energy_above_hull_meV_per_atom": 9}, "notes_on_the_results": {"notes": ["By their coarse meshes of k-points, the list's energies can be several meV off.", "Spins are opposed in all of the Fe2–Fe2 pairs at 3.41 Å and in all of the Cr–Fe2 pairs at 3.66 Å. The spins form alternating (012) layers, 2.2 Å apart. The pairs that O bridges at over 140° are Cr–O–Fe at 3.89 Å (162 to 163°), all opposed.", "This is the lowest state found from 51 collinear starts. The list's distances and energies, per Fe or Cr atom, are from rougher runs with fewer k-points, on the structure relaxed from parallel spins. With the two compared states relaxed and with the full k-points, this state lies 123 meV per Fe or Cr atom below parallel spins. The list leaves out further states, from −92 up."]}}